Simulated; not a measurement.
{"formula": "PtAg2Zn3", "space_group": "Cmmm", "property": "relaxed structure and formation energy", "method": {"name": "r²SCAN", "program": "our DFT code", "known_error": "On alloys and other crystals with few anions or none in our tests, it missed measured formation enthalpies by 0.05 eV per atom and volumes by 1.5% on average. Its competing phases and elements may have used any of our builds. Put on one zero, their energies agreed within 0.13 meV per atom in nine of ten, but about one magnetic run in fifty ended in another state."}, "notes": ["A learned potential took the relaxation's first steps, and DFT finished it. No distortion of lower symmetry was looked for, except any that an order of spins or orbitals brings, so the crystal may be unstable against one.", "The values with spin–orbit coupling rest on a further run, with no atom moved. All the others leave it out. In our tests on six compounds, our DFT code and VASP differed by 0.01 eV per atom on average in the coupling's effect on the formation energy.", "The hull is built from a list of measured and predicted phases of these elements, in the same method. Most of those were relaxed by a learned potential and then loosely by DFT, which in a few left the potential's cell as it was.", "In our tests the cohesive energies of 22 transition metals missed by 0.4 eV per atom on average, and a compound carries its elements' errors in proportion.", "The states at the Fermi level are averaged over about 0.1 eV.", "A label such as Ag1 counts that element's sites, in the structure's order.", "The formation energy is relative to fcc Pt, fcc Ag and hcp Zn.", "Our list of phases has no other structure of this formula, so none was compared."], "caution": "Some of these results are doubtful; see the notes after them.", "values": {"formation_energy_eV_per_atom": -0.231, "energy_above_hull_meV_per_atom": 63, "cohesive_energy_eV_per_atom": 2.87, "band_gap_eV": 0.0, "states_at_fermi_level_per_eV_per_atom": 0.29, "unenhanced_sommerfeld_coefficient_mJ_per_K2_per_mol_of_atoms": 0.67, "density_g_per_cm3": 11.11, "volume_Å3_per_atom": 15.12, "magnetic_order": "none", "formation_energy_with_spin_orbit_eV_per_atom": -0.218, "band_gap_with_spin_orbit_eV": 0.0, "states_at_fermi_level_with_spin_orbit_per_eV_per_atom": 0.29, "dimensions_of_bonding": 3, "is_polar": false, "nearest_neighbours_Å": {"Pt–Zn": 2.59, "Ag–Zn": 2.69}, "neighbours": {"Pt": "8 Zn (2 at 2.59, 4 at 2.64 and 2 at 2.67 Å) and 4 Ag (2 at 3.02 and 2 at 3.10 Å)", "Ag1": "8 Zn (4 at 2.69 and 4 at 2.74 Å), 4 Pt at 3.02 Å and 2 Ag at 3.10 Å", "Ag2": "8 Zn (4 at 2.69 and 4 at 2.87 Å) and 6 Ag at 3.10 Å", "Ag3": "8 Zn (2 at 2.69, 2 at 2.71 and 4 at 2.76 Å), 2 Pt at 3.10 Å and 4 Ag (2 at 3.10 and 2 at 3.16 Å)", "Zn1": "2 Pt at 2.59 Å, 6 Ag at 2.69 Å and 2 Zn at 3.09 and 3.11 Å", "Zn2": "3 Pt (2 at 2.64 and 1 at 2.67 Å), 5 Ag at 2.71 to 2.87 Å and 3 Zn (1 at 2.87 and 2 at 2.96 Å)"}, "shortest_distances_of_other_pairs_Å": {"Pt–Pt": 3.34}, "lowest_mixture_of_other_formulas": [{"formula": "PtZn3", "space_group": "I4/mmm", "share_of_atoms": 0.667, "formation_energy_eV_per_atom": -0.441, "structure_is_from": "the Materials Project"}, {"formula": "Ag", "share_of_atoms": 0.333}], "energy_above_that_mixture_meV_per_atom": 63}, "structure": {"cell": {"a": 4.393, "b": 13.332, "c": 6.198}, "sites": [["Pt", "4i", 0, 0.3444, 0], ["Ag", "2a", 0, 0, 0], ["Ag", "2d", 0, 0, 0.5], ["Ag", "4j", 0, 0.3354, 0.5], ["Zn", "4l", 0, 0.5, 0.2492], ["Zn", "8n", 0, 0.1753, 0.2316]], "relaxed_in": "r²SCAN", "before_relaxation": {"source": "a calculated one from the Alexandria database", "space_group": "Cmmm", "cell": {"a": 4.164, "b": 12.75, "c": 7.089}, "sites": [["Pt", "4i", 0, 0.3382, 0], ["Ag", "2a", 0, 0, 0], ["Ag", "2d", 0, 0, 0.5], ["Ag", "4j", 0, 0.3348, 0.5], ["Zn", "4l", 0, 0.5, 0.2437], ["Zn", "8n", 0, 0.1723, 0.2361]]}}, "notes_on_the_results": {"notes": ["The crystal's relaxation moved far from the starting structure.", "No lower state came from starting with parallel or opposed spins."]}, "run_times": {"relaxation_and_ground_state": ["The learned potential PET-MAD, first guess at the structure, which DFT may not use (12 atoms): 13 s on 4 vCPUs (AMD EPYC).", "Our DFT code, r²SCAN single point, 8 runs (12 atoms): from 7 s (192 k-points, light settings) to 52 s (200 k-points, spin-polarised, light settings) on 4 vCPUs, summing to 4.0 min.", "Our DFT code, r²SCAN single point, 4 runs (24 atoms, spin-polarised, light settings): from 11 s to 17 s (both of those: 96 k-points) on 16 vCPUs, summing to 53 s.", "Our DFT code, r²SCAN relaxation, 3 runs (12 atoms): from 9 s (192 k-points, 4 steps) to 12 s (480 k-points, 5 steps) on 16 vCPUs, summing to 32 s.", "Our DFT code, r²SCAN single point with band energies (12 atoms, 270 k-points, bands at 204 k-points): 11 s on 16 vCPUs (AMD EPYC).", "Our DFT code, r²SCAN single point with density of states (12 atoms, 135 k-points, 1,080-point k-mesh for the density of states): 9 s on 16 vCPUs (AMD EPYC).", "Our DFT code, r²SCAN+SOC single point with density of states (12 atoms, 135 k-points, 1,080-point k-mesh for the density of states): 35 s on 16 vCPUs (AMD EPYC).", "Together these used 54 vCPU-minutes."]}}